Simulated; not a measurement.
{"formula": "Cs2K3H5", "space_group": "C2/m", "property": "relaxed structure and formation energy", "method": {"name": "r²SCAN+rVV10", "program": "dft"}, "notes": ["A learned potential took the relaxation's first steps, and DFT finished it. No distortion of lower symmetry was looked for, except any that an order of spins or orbitals brings, so the crystal may be unstable against one.", "The hull is built from a list of measured and predicted phases of these elements, in the same method. Most of those were relaxed by a learned potential and then loosely by DFT, which in a few left the potential's cell as it was.", "The formation energy leaves out zero-point energy, which matters with so much hydrogen.", "A label such as K1 counts that element's sites, in the structure's order.", "The formation energy is relative to bcc Cs, bcc K and H₂ molecules.", "Our list of phases has no other structure of this formula, so none was compared.", "The gap in r²SCAN+rVV10 is typically 20 to 30% too narrow, by our tests."], "values": {"formation_energy_eV_per_atom": -0.287, "energy_above_hull_meV_per_atom": 19, "cohesive_energy_eV_per_atom": 1.89, "band_gap_eV": 3.24, "gap_is_direct": true, "least_direct_gap_eV": 3.24, "density_g_per_cm3": 2.48, "volume_Å3_per_atom": 25.96, "magnetic_order": "none", "dimensions_of_bonding": 3, "is_polar": false, "nearest_neighbours_Å": {"K–H": 2.61, "Cs–H": 3.12}, "neighbours": {"Cs": "7 H at 3.12 to 3.26 Å", "K1": "6 H (2 at 2.83 and 4 at 2.86 Å) [KH₆ octahedron, angles 86 to 94°]", "K2": "5 H at 2.61 to 2.79 Å [KH₅ trigonal bipyramid]", "H1": "2 K at 2.61 Å (180° apart) and 4 Cs at 3.23 Å", "H2": "4 K (2 at 2.67, 1 at 2.79 and 1 at 2.83 Å) and 2 Cs at 3.26 Å", "H3": "3 K (1 at 2.72 and 2 at 2.86 Å) and 3 Cs (1 at 3.12 and 2 at 3.24 Å)"}, "shortest_distances_of_other_pairs_Å": {"K–K": 3.88}, "lowest_mixture_of_other_formulas": [{"formula": "KH", "space_group": "Fm-3m", "share_of_atoms": 0.6, "formation_energy_eV_per_atom": -0.309, "structure_is_from": "the Materials Project"}, {"formula": "CsH", "space_group": "Pm-3m", "share_of_atoms": 0.4, "formation_energy_eV_per_atom": -0.3, "structure_is_from": "the Materials Project"}], "energy_above_that_mixture_meV_per_atom": 19}, "structure": {"cell": {"a": 14.603, "b": 4.168, "c": 10.48, "beta": 125.54}, "sites": [["Cs", "4i", 0.1752, 0, 0.769], ["K", "2a", 0, 0, 0], ["K", "4i", 0.3872, 0, 0.6228], ["H", "2d", 0, 0.5, 0.5], ["H", "4i", 0.1947, 0, 0.3139], ["H", "4i", 0.4131, 0, 0.0881]], "relaxed_in": "r²SCAN+rVV10", "before_relaxation": {"source": "a calculated one from the Alexandria database", "space_group": "C2/m", "cell": {"a": 14.638, "b": 4.22, "c": 10.525, "beta": 125.52}, "sites": [["Cs", "4i", 0.1753, 0, 0.7683], ["K", "2a", 0, 0, 0], ["K", "4i", 0.387, 0, 0.6232], ["H", "2d", 0, 0.5, 0.5], ["H", "4i", 0.1941, 0, 0.314], ["H", "4i", 0.4124, 0, 0.088]]}}, "notes_on_the_results": {"notes": ["The CsH in the mixture lies 7 meV per atom below a measured form, which is in space group Fm-3m (COD 9008622).", "The relaxed crystal is itself among the listed phases, one from Alexandria.", "No moments survive from a start with parallel spins.", "The band gap is direct, at the zone-boundary point k = (1, 0, −0.5). The conduction bands are as low at the zone-boundary point k = (0, 0, 0.5), to within 0.01 eV. Here k is in the reciprocal axes of the conventional cell."], "on_the_method": {"known_error": "On compounds with a large volume per atom in our tests, it missed measured formation enthalpies by 0.06 eV per atom and volumes by 1.7% on average. Its competing phases and elements may have used any of our builds. Put on one zero, their energies agreed within 0.13 meV per atom in nine of ten, but about one magnetic run in fifty ended in another state."}}, "run_times": {"relaxation_and_ground_state": ["The learned potential PET-MAD, first guess at the structure, which DFT may not use (10 atoms): 11 s on 4 vCPUs (AMD EPYC).", "r²SCAN+rVV10 single point (10 atoms, 40 k-points, spin-polarised): 12 s on 4 vCPUs (Intel Xeon).", "r²SCAN+rVV10 single point (10 atoms, 180 k-points): 9 s on 16 vCPUs (Intel Xeon).", "r²SCAN+rVV10 relaxation (10 atoms, 40 k-points, 5 steps): 7 s on 16 vCPUs (Intel Xeon).", "r²SCAN+rVV10 single point with band energies (10 atoms, 40 k-points, bands at 88 k-points): 7 s on 16 vCPUs (AMD EPYC).", "r²SCAN+rVV10 single point with band energies, 2 runs (10 atoms, 40 k-points): 6 s (bands at 11 k-points) and 10 s (bands at 34 k-points) on 4 vCPUs.", "Together these used 8.7 vCPU-minutes."]}}